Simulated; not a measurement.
{"material": "A free film of β (C2/m) Ga2O3 with (-201) faces, 6 layers of cations thick, in a 2×1 cell, at its crystal's own lattice, with 2 × (HCl taken up) on each face of the cell", "series": ["A free film of β (C2/m) Ga2O3 with (-201) faces, 6 layers of cations thick, in a 2×1 cell, at its crystal's own lattice, with both faces ended alike. What changes is the ending."], "method": "Plane-wave PAW DFT in VASP 6.6.1, with static nuclei and a 600 eV cutoff, on a neutral periodic film of Ga24O36Cl4H4 with 14 Å of vacuum and a dipole correction. It was cut from the crystal's r²SCAN+rVV10 structure (indexed on a cell of 12.246, 3.042 and 5.813 Å at 90.0°, 103.8° and 90.0°), with a face of 6.084 × 7.527 Å at 78.3°. Energies are on a 2×2 k-mesh that is shifted off Γ. Levels are on a 3×2 one with Γ, which can miss a band's edge, and so are HSE06's energies, as differences from r²SCAN+rVV10's. One-shot HSE06 is HSE06's energy and levels on r²SCAN+rVV10's orbitals, without self-consistency. There is no vibrational energy, substrate or electrode. The learned potential PET-MAD, with an electrostatic term of ours, relaxed 483 arrangements of a face on 1 cut of the crystal, with the inside held, and then 18 whole films. With its steps, r²SCAN+rVV10 relaxed 1 structure. No larger cell was searched, and no other phase unless the film fell into it. Its cations were cut only as they can be in the face's smallest cell. Every atom was free, with no symmetry. The other functionals' values are single points on that structure and on its crystal's. By our own marks, a film keeps its phase if at most a twentieth of its middle layers' bonds break, as few are new, and as vectors they lie within 0.35 Å of the crystal's on average. A bond that moves by over 1.2 Å counts as broken.", "known_errors": ["We have no measured energy for this sort of ending.", "The crystals' ionisation energies in HSE06, one-shot or self-consistent, against 9 from photoemission on oxides and GaN: 7% off on average (our mark is 10%), and 3 are too large in size; the changes between them are 71% off (mark 50%), and 24 of 27 go the right way. This missed our marks.", "A search with twice the effort, from another seed, found a lower form, by over 0.02 J/m², in 3 of 34 films with an ending or moved ions that keep their phase. The largest gain was 0.09 J/m², or 8% of their mean surface energy.", "The records give the forms so found, but a film with no such start may have missed as much.", "With hydrogen on the faces, the levels depend on which of several nearly tied arrangements is lowest. In 33 of our first 94 watered films with several forms, those within 0.1 eV of each other differed by over 0.5 eV in the vacuum's step, and by up to 1.9 eV, or 30% of an ionisation energy.", "In PBEsol, Quantum ESPRESSO's energies for each area differ from VASP's by 1.1% on average, in 82 of our bare films.", "On average over the 11 of our bare Ga2O3 films that had both, one-shot HSE06 differs from self-consistent HSE06 by 0.3% in the energy for each area, +0.09 eV (+1.2%) in the ionisation energy and +0.02 eV (+0.5%) in the gap."], "thickness_at_the_crystal's_density_nm": 1.41, "r²SCAN+rVV10_phase": "Of the 56 bonds that its middle has as cut, it has broken 0, and it has made 0 new. As vectors they lie 0.02 Å from the crystal's. The coordination there is 4.9. So it keeps its phase.", "energies": {"about": "The film's energy over that of its crystal and the gases, for the area of its two faces, so it's their mean. The cell takes up 4 HCl, as free molecules at 0 K.", "surface_energy_J_per_m2": {"r²SCAN+rVV10": -0.156, "r²SCAN": -0.266, "PBEsol": -0.28, "LDA": -0.314, "one-shot HSE06": -0.318}, "the_compound's_usual_phase": "β (C2/m)", "the_film's_energy_over_that_phase's_crystal_and_the_gases_meV_per_cation": {"r²SCAN+rVV10": -36.3, "r²SCAN": -62.0, "PBEsol": -65.3, "LDA": -73.2, "one-shot HSE06": -74.3}, "coverage": "4.46 × (HCl taken up) per nm²", "energy_of_the_change_from_the_bare_film_eV": {"for": "each (HCl taken up)", "r²SCAN+rVV10": -2.025, "r²SCAN": -1.883, "PBEsol": -1.672, "LDA": -1.944, "one-shot HSE06": -1.77, "methods_agree_on_the_sign": "yes"}}, "r²SCAN+rVV10_stress": {"about": "The film's stress beyond its crystal's, as the mean of its two faces. It's positive where a face would shrink, and x is along the cell's first axis.", "surface_stress_N_per_m": {"xx": -0.88, "yy": 0.57, "xy": 0.0}}, "levels_eV": {"the_top's_vacuum_over_the_bottom's": {"r²SCAN+rVV10": 0.0, "r²SCAN": 0.0, "PBEsol": 0.0, "LDA": 0.0}, "about_the_edges": "Against the vacuum beside each face. The film's own edges are its last filled and first empty levels, wherever in the film they lie. The crystal's edges are those of the bulk, placed by the mean potential at the middle layers' cations, so they leave out surface states and confinement.", "the_film's_own_edges": {"r²SCAN+rVV10": {"top": {"ionisation_energy": 7.53, "electron_affinity": 5.39}, "bottom": {"ionisation_energy": 7.53, "electron_affinity": 5.39}, "gap": 2.14}, "one-shot HSE06": {"top": {"ionisation_energy": 8.21, "electron_affinity": 5.07}, "bottom": {"ionisation_energy": 8.2, "electron_affinity": 5.07}, "gap": 3.14}}, "the_crystal's_edges": {"r²SCAN+rVV10": {"top": {"ionisation_energy": 8.68, "electron_affinity": 5.74}, "bottom": {"ionisation_energy": 8.68, "electron_affinity": 5.74}, "gap": 2.94}, "one-shot HSE06": {"top": {"ionisation_energy": 9.53, "electron_affinity": 5.41}, "bottom": {"ionisation_energy": 9.53, "electron_affinity": 5.41}, "gap": 4.12}}, "change_in_the_crystal's_ionisation_energy_from_the_bare_film_as_the_faces'_mean": {"r²SCAN+rVV10": 0.36, "one-shot HSE06": 0.36, "methods_agree_on_the_sign": "yes"}}, "r²SCAN+rVV10_structure": {"about": "Coordinations are Hoppe's effective ones, with their weighted bond lengths. An anion's charge is Bader's, with its hydrogens'. A face's anions are those down to 1.2 Å under its outer layer of cations.", "space_group_within_0.05_A": "P-1", "its_cut_leaves_two_like_faces": true, "the_crystal": {"coordination": 4.9, "bond_A": 1.931, "bader_charge_e": 1.96, "anions": ["8 O on 3 cations at 1.89 Å, -1.30 e", "4 O on 4 cations at 2.01 Å, -1.31 e"]}, "layers_of_cations_from_the_top": {"coordination": [4.7, 4.9, 4.9, 4.9, 4.9, 4.7], "bond_A": [1.972, 1.923, 1.932, 1.932, 1.923, 1.972], "bader_charge_e": [1.91, 1.96, 1.95, 1.95, 1.96, 1.91]}, "each_face's_anions_and_any_foreign_ones_inside": {"top": ["2 Cl on 1 cation at 2.14 Å, -0.58 e", "4 O on 3 cations at 1.89 Å, -1.30 e", "2 OH on 3 cations at 2.07 Å, -0.65 e"], "bottom": ["2 Cl on 1 cation at 2.14 Å, -0.58 e", "4 O on 3 cations at 1.89 Å, -1.30 e", "2 OH on 3 cations at 2.07 Å, -0.65 e"]}, "cell_A": [[6.084, 0.0, 0.0], [1.521, 7.371, 0.0], [0.0, 0.0, 31.5]], "fractional_positions": {"Cl": "0.8334 0.6744 0.7770; 0.2888 0.8508 0.7717; 0.1100 0.5580 0.2283; 0.5655 0.7347 0.2230", "H": "0.9286 0.2890 0.7112; 0.4282 0.2852 0.7109; 0.9705 0.1234 0.2891; 0.4703 0.1196 0.2888", "Ga": "0.8185 0.7295 0.7103; 0.3138 0.7439 0.7086; 0.4913 0.0469 0.6496; 0.9859 0.0480 0.6496; 0.6428 0.4275 0.6486; 0.1449 0.4263 0.6480; 0.3160 0.7379 0.5911; 0.8167 0.7351 0.5905; 0.6994 0.2058 0.5582; 0.1987 0.2068 0.5579; 0.3707 0.5201 0.5006; 0.8706 0.5198 0.5003; 0.5283 0.8888 0.4997; 0.0282 0.8885 0.4994; 0.2002 0.2018 0.4421; 0.6994 0.2029 0.4418; 0.5825 0.6736 0.4095; 0.0832 0.6706 0.4089; 0.2543 0.9824 0.3520; 0.7564 0.9813 0.3514; 0.9079 0.3616 0.3504; 0.4133 0.3608 0.3504; 0.0852 0.6649 0.2914; 0.5807 0.6791 0.2897", "O": "0.5921 0.6142 0.6910; 0.1019 0.6131 0.6907; 0.7624 0.9534 0.6822; 0.9266 0.2922 0.6805; 0.4287 0.2898 0.6802; 0.2608 0.9576 0.6776; 0.7045 0.1851 0.6177; 0.2025 0.1900 0.6169; 0.8715 0.5120 0.6165; 0.3737 0.5117 0.6158; 0.0356 0.8523 0.6087; 0.5392 0.8527 0.6086; 0.4782 0.0902 0.5393; 0.9781 0.0897 0.5392; 0.6431 0.4321 0.5334; 0.1419 0.4330 0.5332; 0.3110 0.7578 0.5321; 0.8113 0.7576 0.5317; 0.5877 0.6510 0.4683; 0.0880 0.6508 0.4679; 0.2570 0.9757 0.4668; 0.7558 0.9765 0.4665; 0.4207 0.3189 0.4608; 0.9207 0.3184 0.4607; 0.8600 0.5558 0.3914; 0.3637 0.5562 0.3913; 0.0256 0.8968 0.3841; 0.5276 0.8967 0.3835; 0.1965 0.2186 0.3831; 0.6945 0.2235 0.3823; 0.1383 0.4512 0.3224; 0.9703 0.1188 0.3198; 0.4724 0.1165 0.3195; 0.6369 0.4553 0.3178; 0.2972 0.7956 0.3093; 0.8070 0.7946 0.3090"}}, "run_times": ["a crystal's r²SCAN+rVV10 relaxation in VASP, with steps from PET-MAD (10 atoms): 616 s on 16 vCPUs (AMD EPYC).", "a search of the faces with the learned potential PET-MAD, 5 runs (30 to 68 atoms): 102 to 303 s each on 16 vCPUs (AMD EPYC, Intel Xeon).", "a film's r²SCAN+rVV10 relaxation in VASP, with steps from PET-MAD (30 atoms): 1,160 s on 16 vCPUs (Intel Xeon).", "a film's r²SCAN+rVV10 relaxation in VASP, with steps from PET-MAD (68 atoms): 1,209 s on 32 vCPUs (AMD EPYC).", "relaxations with the learned potential PET-MAD (68 atoms): 32 s on 8 vCPUs (Intel Xeon).", "a film's single points in VASP, in r²SCAN+rVV10, r²SCAN, PBEsol and the LDA, with Bader's charges by critic2 (68 atoms): 1,773 s on 32 vCPUs (AMD EPYC).", "a film's one-shot HSE06 single point in VASP, after one in r²SCAN+rVV10 (68 atoms): 1,179 s on 32 vCPUs (Intel Xeon).", "a crystal's single points in VASP, in r²SCAN+rVV10, r²SCAN, PBEsol and the LDA, with Bader's charges by critic2, 2 runs (10 to 20 atoms): 281 to 570 s each on 16 vCPUs (AMD EPYC, Intel Xeon).", "a crystal's one-shot HSE06 single point in VASP, after one in r²SCAN+rVV10, 3 runs (10 to 20 atoms): 211 to 609 s each on 16 vCPUs (AMD EPYC, Intel Xeon).", "a film's single points in VASP, in r²SCAN+rVV10, r²SCAN, PBEsol and the LDA, with Bader's charges by critic2 (30 atoms): 724 s on 16 vCPUs (AMD EPYC).", "a film's one-shot HSE06 single point in VASP, after one in r²SCAN+rVV10 (30 atoms): 759 s on 16 vCPUs (AMD EPYC).", "a crystal's single points in VASP, in r²SCAN+rVV10, r²SCAN, PBEsol and the LDA, with Bader's charges by critic2 (10 atoms): 376 s on 8 vCPUs (Intel Xeon).", "a molecule's r²SCAN+rVV10 relaxation in VASP, and its single points in the other functionals (2 atoms): 239 s on 16 vCPUs (AMD EPYC)."]}